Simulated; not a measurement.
{"formula": "LiAg2NbSe4", "space_group": "P-42m", "property": "effective masses", "method": {"name": "r²SCAN+rVV10 without spin–orbit coupling or phonons, as the bare bands' conductivity masses, averaged over each edge's carriers at 300 K", "program": "The DFT code and BoltzTraP2 26.3.1", "known_error": "In our tests against HSE06 with spin–orbit coupling, r²SCAN's mean masses were 8% off for the electrons of 12 semiconductors and 13% off for the holes of nine, which were mostly too light."}, "notes": ["A carrier's mass is the harmonic mean over directions.", "The distance to the next band is the least at one k-point, among the states within 0.1 eV of the edge.", "The remaining notes are on the crystal's structure and ground state.", "r²SCAN+rVV10 puts Cu's and Ag's filled d levels too high, so such a compound's gap is typically 0.6 to 1.1 eV too narrow, and can close."], "values": {"electron_mass_mₑ": 1.3, "electron_masses_by_direction_mₑ": {"in the ab plane": 1.9, "along c": 0.77}, "electron_density_of_states_mass_mₑ": 2.1, "effective_density_of_conduction_states_at_300_K_per_cm3": 7.5e+19, "conduction_bottom_at": "X", "distance_to_the_next_conduction_band_eV": 0.4, "hole_mass_mₑ": 0.74, "hole_masses_by_direction_mₑ": {"in the ab plane": 0.51, "along c": 8.0}, "hole_density_of_states_mass_mₑ": 1.2, "effective_density_of_valence_states_at_300_K_per_cm3": 3.2e+19, "valence_top_at": "M", "distance_to_the_next_valence_band_eV": 0.54}, "structure": {"cell": {"a": 6.055, "c": 6.255}, "sites": [["Li", "1a", 0, 0, 0], ["Ag", "2f", 0.5, 0, 0.5], ["Nb", "1c", 0, 0, 0.5], ["Se", "4n", 0.2272, 0.2272, 0.2608]], "relaxed_in": "r²SCAN+rVV10", "starting_structure": "a calculated one, made by putting other elements into a structure from the Materials Project or the Crystallography Open Database and relaxing it with the learned potential PET-OMat"}, "ground_state": {"method": "r²SCAN+rVV10", "program": "dft", "energy_above_hull_meV_per_atom": 35, "magnetic_order": "none"}, "run_times": {"this_property": ["r²SCAN+rVV10 single point with band energies (8 atoms, 36 k-points, bands at 36 k-points): 16 s on 4 vCPUs (Intel Xeon).", "r²SCAN+rVV10 single point with band energies, 4 runs (8 atoms, 36 k-points): from 11 s to 24 s (both of those: bands at 320 k-points) on 16 vCPUs, summing to 68 s.", "BoltzTraP2, band interpolation and Boltzmann transport (8 atoms, 3 bands, 380 irreducible k-points): 4 s on 4 vCPUs (AMD EPYC).", "Together these used 19 vCPU-minutes."]}}